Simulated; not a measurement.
{"formula": "Ag2Zr(SeO3)2F2", "space_group": "Cmce", "property": "point defect", "of": {"defect": "Ag vacancy", "site": ["Ag", "8e", 0.25, 0.2328, 0.25]}, "method": {"name": "r²SCAN supercell at one k-point, searched from several starting structures in PBEsol, corrected for its size, and set against HSE06's band edges", "program": "VASP 6.6.1, with our DFT code for the band edges and the permittivity, and pydefect 0.10.1 for the correction"}, "notes": ["Charges from +1 to −1 were calculated, in a supercell of 104 atoms whose images lie 9.7 Å apart. There, at one mean-value k-point, away from Γ, VASP relaxed eleven defect structures with PBEsol, and then, with r²SCAN, the best at each charge that the defect held. A relaxation stops, often at its first step in the second functional, once it is predicted to gain under 4 meV more in the first or 8 meV in the second, and that gain is counted. One that runs out of steps may have up to 50 meV left. The size correction (after Kumagai and Oba) uses a static permittivity of 8.8 to 10.7 by axis. Of two sites it is on the one that is lowest at a charge of −1, by 0.23 eV in PBEsol. Its other charges were started only there, and on another site its levels may differ.", "The remaining notes are on the crystal's structure and ground state.", "r²SCAN puts Cu's and Ag's filled d levels too high, so such a compound's gap is typically 0.8 to 1.5 eV too narrow, and can close."], "caution": "Some of these results are doubtful; see the notes after them.", "structure": {"cell": {"a": 7.404, "b": 31.432, "c": 6.29}, "sites": [["Ag", "8d", 0.2204, 0, 0], ["Ag", "8e", 0.25, 0.2328, 0.25], ["Zr", "8e", 0.25, 0.1193, 0.25], ["Se", "8f", 0, 0.0756, 0.6623], ["Se", "8f", 0, 0.182, 0.8721], ["O", "8f", 0, 0.0243, 0.7364], ["O", "8f", 0, 0.2353, 0.9161], ["O", "16g", 0.183, 0.0741, 0.491], ["O", "16g", 0.1823, 0.1685, 0.0259], ["F", "8f", 0, 0.0933, 0.1215], ["F", "8f", 0, 0.1453, 0.3869]], "relaxed_in": "r²SCAN", "starting_structure": "a measured one from the Crystallography Open Database"}, "values": {"host_band_gap_eV": 3.75, "stable_charges": [0, -1], "further_charges_may_be_stable": true, "transition_levels": [{"charges": "0/-1", "above_valence_band_eV": null, "below_conduction_band_eV": null}], "formation_energy_with_fermi_level_at_valence_band_top_eV": {"0": null, "-1": 1.63}, "formation_energy_with_fermi_level_in_mid_gap_eV": -0.25, "growth_for_these_energies": {"chemical_potentials_from_elements_at_0_K_eV": {"Ag": -0.18}, "in_equilibrium_with": ["solid ZrF₄ from the Materials Project", "solid Zr(SeO₃)₂ (structure by analogy)", "solid AgSe₂ (structure by analogy)", "solid Ag₂Se from the Materials Project"]}, "opposite_growth": {"chemical_potentials_from_elements_at_0_K_eV": {"Ag": -0.04}, "in_equilibrium_with": ["solid ZrF₄ from the Materials Project", "solid Zr(SeO₃)₂ (structure by analogy)", "solid Ag₂Se from the Materials Project", "solid ZrO₂ from the Materials Project"], "adds_to_formation_energy_eV": 0.13}}, "ground_state": {"method": "r²SCAN", "program": "our DFT code", "energy_above_hull_meV_per_atom": 0, "magnetic_order": "none"}, "notes_on_the_results": {"notes": ["Aligned by the mean electrostatic potential, HSE06's valence-band top lies 0.83 eV below r²SCAN's, and its conduction-band bottom 0.44 eV above r²SCAN's, whose gap is 2.48 eV with the supercell's settings. Unless it is said below, a deep level stays put while those edges move, so its depth changes by that edge's shift.", "The level (0/−1) isn't settled: at a charge of 0, no state was found that holds its hole, but with a calculated band mass of 2.7 free-electron masses that would be bound too tightly for a hydrogen-like model. It isn't known whether the defect can turn positive.", "At a charge of −1, its 6 nearest O (at first 2.35 to 2.80 Å away) move about 0.1 Å outwards.", "By these energies the crystal can't form from F₂ and O₂ at 1000 K and 1 bar (−1.09 eV for F and −1.10 eV for O), so the growth that needs the least of those gases is taken, whether or not it is the best.", "These further numbers aren't settled. With a calculated band mass of 2.7 free-electron masses, a hydrogen-like model would bind the hole at a charge of 0 by roughly 0.37 eV, though it doesn't hold for so tight an orbit.", "These numbers aren't settled, and are only for information. With the Fermi level at the valence-band top, the formation energy came out at 1.39 eV or less at a charge of 0. A bound isn't a run's energy, but that of the next charge with a weakly bound carrier added.", "With the Fermi level at the valence-band top, the formation energy is 3.53 eV at a charge of +1. By these runs that charge is never stable, and in a larger cell the defect may not keep it.", "With the Fermi level less than 2.12 eV below the conduction-band bottom its energy is below zero, so it would form until it had pushed the Fermi level back.", "HSE06 often makes so wide a gap too narrow, by a few tenths of an eV or, in the widest, by over 2 eV, so levels may lie further from one edge or both than is given, and one just inside the true gap may be missed. The edges' error also passes into the formation energies of charged states, and of those with a shallow or localised carrier."], "on_the_method": {"known_error": "This sort of defect wasn't checked systematically, but donors' levels deeper than 0.1 eV were 0.4 eV from measured ones on average, and anion vacancies' 0.6 eV; formation energies were 0.5 eV off for Schottky and Frenkel pairs, nearly all in halides, and a like calculation of neutral oxygen vacancies was 0.8 eV off."}}, "run_times": {"this_property": ["Our DFT code, r²SCAN single point (52 atoms, 12 k-points): 22 s on 4 vCPUs (AMD EPYC).", "Our DFT code, HSE06 single point (52 atoms, 12 k-points): 2.9 min on 32 vCPUs (AMD EPYC).", "Our DFT code, r²SCAN single point with band energies (52 atoms, 32 k-points, bands at 4 k-points): 14 s on 16 vCPUs (AMD EPYC).", "Our DFT code, r²SCAN DFPT Γ-point phonons, permittivity and Born charges with their ground state (52 atoms, 32 k-points, further k-points of its own for the field's response): 7.3 min on 16 vCPUs (AMD EPYC).", "pydefect, finite-size charge corrections, 13 runs: 2 to 3 s each on 4 vCPUs, summing to 32 s.", "Its runs, timed or not, include those on the perfect crystal, and any on an element, but not those behind its hull of competing phases."]}}